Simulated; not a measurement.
{"formula": "Pd3Cu2Zn4", "space_group": "C2/m", "property": "electric field gradients and quadrupole couplings", "method": {"name": "r²SCAN", "program": "our DFT code", "known_error": "In our tests on 74 crystals, 83 quadrupole couplings of various elements lay typically 10% from the measured ones, and within 25% four times in five, though small ones can be far off."}, "notes": ["The gradients are for atoms at rest. Vzz is the tensor's principal value of largest size. A coupling is the size of eQVzz/h, for the isotope's tabulated quadrupole moment Q (Stone, IAEA, INDC(NDS)-0833, 2021). A site's number counts its element's sites in the structure's order."], "caution": "Some of these results are doubtful; see the notes after them.", "values": {"sites": {"Pd1": {"Vzz_1e21_V_per_m2": 3.78, "asymmetry": 0.15, "isotope": "105Pd", "quadrupole_coupling_size_MHz": 60.4, "highest_NQR_line_MHz": 18.0}, "Pd2": {"Vzz_1e21_V_per_m2": -0.97, "asymmetry": 0.88, "isotope": "105Pd", "quadrupole_coupling_size_MHz": 15.5, "highest_NQR_line_MHz": 4.17}, "Cu": {"Vzz_1e21_V_per_m2": 3.97, "asymmetry": 0.15, "Vzz_axis": "at 53° to its shortest bond (to Zn)", "isotope": "63Cu", "quadrupole_coupling_size_MHz": 21.1, "highest_NQR_line_MHz": 10.6}, "Zn1": {"Vzz_1e21_V_per_m2": 1.44, "asymmetry": 0.75, "isotope": "67Zn", "quadrupole_coupling_size_MHz": 4.26, "highest_NQR_line_MHz": 1.17}, "Zn2": {"Vzz_1e21_V_per_m2": -2.66, "asymmetry": 0.18, "isotope": "67Zn", "quadrupole_coupling_size_MHz": 7.85, "highest_NQR_line_MHz": 2.34}}}, "structure": {"cell": {"a": 8.198, "b": 3.851, "c": 7.954, "beta": 104.33}, "sites": [["Pd", "2a", 0, 0, 0], ["Pd", "4i", 0.3307, 0, 0.4248], ["Cu", "4i", 0.3355, 0, 0.7809], ["Zn", "4i", 0.0079, 0, 0.3372], ["Zn", "4i", 0.334, 0, 0.1072]], "relaxed_in": "r²SCAN", "starting_structure": "a calculated one from the Alexandria database"}, "ground_state": {"method": "r²SCAN", "program": "our DFT code", "energy_above_hull_meV_per_atom": 75, "magnetic_order": "none"}, "notes_on_the_results": {"notes": ["By Löwdin's projections, Cu's d orbitals hold 9.82 electrons, and dxy + dx²−y² − (dxz + dyz)/2 − dz² is 0.00, with z along the axis of Vzz. These counts move charge from anions to cations, so they compare only between sites with like neighbours, and to about 0.03 electron. A positive imbalance makes Vzz more positive, but uneven p orbitals, which aren't counted, often outweigh it.", "The gradient at Pd1 and Pd2 is what is left of large parts that cancel. In our repeats of gradients over 0.3 × 10²¹ V/m² that passed our other checks, our DFT code's and VASP's sizes differed by over a quarter at 3 of 36 sites of Pd and 12 of 55 of Pt.", "At Pd1, Pd2, Zn1 and Zn2, a coarser mesh of k-points may change the gradient by up to a quarter, or by 0.04 × 10²¹ V/m² where it is small.", "Where the asymmetry is near 1, Vzz's sign and axis say little."]}, "run_times": {"this_property": ["Our DFT code, r²SCAN single point with electric field gradients, 2 runs (9 atoms): 27 s (1,600 k-points) and 55 s (3,456 k-points) on 16 vCPUs (AMD EPYC).", "Our DFT code, r²SCAN single point (9 atoms, 768 k-points): 21 s on 16 vCPUs (AMD EPYC).", "Together these used 27 vCPU-minutes."]}}